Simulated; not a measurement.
{"formula": "CoCO3", "space_group": "R-3c", "property": "the elastic constants, and the bulk, shear and Young's moduli", "method": {"name": "small strains, starting from the crystal as relaxed in r²SCAN+D3", "program": "our DFT code", "run_in": "r²SCAN+D3", "as_run": ["Our DFT code strained the relaxed crystal, in r²SCAN+D3."], "by_quantity": ["bulk modulus: r²SCAN+D3, Hill's mean"], "in_general": "The cell is strained slightly along each independent direction, its atoms are relaxed, and the elastic constants are read from the stresses, in the ground state's own method and magnetic order. The moduli are Hill's means for a dense polycrystal at 0 K. They say how a perfect crystal gives at first, and nothing of when it yields or breaks. Our DFT code, VASP or ABINIT gives the forces and stresses, and our own scripts fit the constants to them. Outside our DFT code they also relax the atoms, and they correct VASP's stress for its cutoff."}, "notes": ["Our DFT code strained the relaxed crystal, in r²SCAN+D3."], "caution": "Some of these results are doubtful; see the notes after them.", "values": {"bulk_modulus_in_GPa": 140, "shear_modulus_in_GPa": 62, "Young's_modulus_in_GPa": 163}, "structure": {"cell": {"a": 4.646, "c": 14.716}, "sites": [["Co", "6b", 0, 0, 0], ["C", "6a", 0, 0, 0.25], ["O", "18e", 0.2765, 0, 0.25]], "relaxed_in": "r²SCAN+D3", "starting_structure": "a measured one from the Crystallography Open Database"}, "notes_on_the_results": {"notes": ["Elastic constants in GPa (atoms relaxed under strains of about 1%, x along a and y in the plane of a and b): C₁₁ = 273, C₁₂ = 122, C₁₃ = 88.8, C₃₃ = 167, C₄₄ = 56.8, C₁₄ = 18.4.", "A polycrystal, by Hill's mean: bulk modulus 140 GPa, shear modulus 62.2 GPa, Young's modulus 163 GPa, Poisson's ratio 0.31."], "on_the_method": {"caveats": ["D3's coefficients change steeply with this crystal's size, which may have given it a false cell, energy, modulus or magnetic order."]}}, "run_times": {"this_calculation": ["Our DFT code, r²SCAN+D3 relaxation in a fixed cell for the elastic constants, 5 runs (10 atoms, 200 k-points, spin-polarised): from 9 s (3 steps) to 56 s (6 steps) on 16 vCPUs (AMD EPYC), summing to 3.4 min."]}}